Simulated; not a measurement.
{"formula": "Co3(P2O7)2", "space_group": "P-1", "property": "altermagnetism and spin splitting", "method": {"name": "r²SCAN+U (U = 2.3 eV on Co)", "program": "dft", "known_error": "Its classing of a given order agreed with a second analysis for all 137 antiferromagnets in our tests, so it is as sure as the calculated order and structure."}, "notes": ["These values belong to the calculated collinear order, which may well not be the real one, and another order would have others.", "The remaining notes are on the crystal's structure and ground state.", "In our tests on oxides, the gap in r²SCAN with a U missed measured ones by 0.5 eV on average, and was about as often too wide as too narrow.", "r²SCAN+U can choose the wrong magnetic order, or give one to a crystal that really has none."], "caution": "The crystal's structure or ground state is in some doubt; see the notes after the results.", "values": {"is_altermagnet": false, "largest_spin_moment_within_a_sphere_μB": 2.92}, "structure": {"cell": {"a": 5.597, "b": 6.877, "c": 7.297, "alpha": 98.12, "beta": 91.21, "gamma": 108.53}, "sites": [["Co", "1a", 0, 0, 0], ["Co", "2i", 0.354, 0.5227, 0.3263], ["P", "2i", 0.0752, 0.2992, 0.6792], ["P", "2i", 0.3596, 0.6968, 0.932], ["O", "2i", 0.0115, 0.0953, 0.7439], ["O", "2i", 0.1445, 0.6631, 0.4245], ["O", "2i", 0.1527, 0.4733, 0.8584], ["O", "2i", 0.2375, 0.8545, 0.903], ["O", "2i", 0.3033, 0.3567, 0.5551], ["O", "2i", 0.4061, 0.2897, 0.1828], ["O", "2i", 0.4301, 0.6896, 0.131]], "relaxed_in": "r²SCAN+U (U = 2.3 eV on Co)", "starting_structure": "a calculated one from the Materials Project"}, "ground_state": {"method": "r²SCAN+U", "program": "dft", "energy_above_hull_meV_per_atom": 87, "magnetic_order": "antiferromagnetic", "kind_of_order_is_decided_in_this_method": false}, "notes_on_the_results": {"notes": ["In the calculated order, spins are parallel out to 3.92 Å, and opposed in all of the Co2–Co2 pairs at 4.70 Å and in all of the Co1–Co2 pairs at 4.95 Å. An element's sites are numbered as they come in the structure. The real crystal's pattern can be another.", "It isn't an altermagnet, since a translation takes one spin's atoms to the other's, which makes the two spins' bands the same at every k-point. None of the orders that were searched is one.", "The remaining notes are on the crystal's structure and ground state.", "Another structure of this formula, one from the Materials Project in space group P2_1/c, lies 46 meV per atom below the crystal."]}}